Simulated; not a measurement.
{"formula": "Ba2CoRuO6", "space_group": "C2/m", "property": "phonon spectrum", "method": {"name": "harmonic phonons by finite displacements in r²SCAN+U", "program": "The DFT code for the forces and phonopy 4.13 for the interpolation, with our own scripts for the force constants and sums", "known_error": "In our tests of r²SCAN on magnetic insulators, mostly with a U, the highest optical frequency at Γ, without any longitudinal shift, was typically 1% from the measured one and at worst 35% (17 crystals), and the entropy, which lacks the spins' part, up to 22% too low (4)."}, "notes": ["The force constants are from frozen waves at 6 distinct wavevectors, on a superlattice that is at least 11 Å across.", "The LO–TO splitting is from Born charges and ε∞ found by perturbation theory with PBEsol+U, on the crystal as relaxed in PBEsol+U, with a U of 3.32 eV on Co and 3.5 eV on Ru, so the longitudinal modes and the highest frequency are less sure than the rest.", "The sums over the modes are given whether or not the crystal survives to each temperature, and leave out anharmonicity, thermal expansion and the spins' part.", "An instability between the calculated wavevectors could be missed, as could a weak one to a uniform strain.", "The Debye temperature is that of a Debye spectrum with the same mean frequency, and can lie far from the usual one, which rests on the sound waves.", "The dispersion's lines are in the reciprocal axes of the conventional cell, and run from Γ up to the wave that doubles the primitive cell. A point with * is interpolated, which is least sure for the lowest branches, and can make a real mode imaginary. At ζ = 0 the longitudinal modes have their shift for that direction.", "Wavevectors q are in the reciprocal axes of the conventional cell.", "The remaining notes are on the crystal's structure and ground state.", "r²SCAN+U can choose the wrong magnetic order, or give one to a crystal that really has none.", "With a U, an order of the d orbitals can distort a crystal far more than it really does."], "caution": "Some of these results are doubtful; see the notes after them.", "structure": {"cell": {"a": 9.806, "b": 5.789, "c": 10.046, "beta": 110.58}, "sites": [["Ba", "4i", 0.1262, 0, 0.3892], ["Ba", "4i", 0.2915, 0, 0.8604], ["Co", "2a", 0, 0, 0], ["Co", "2d", 0, 0.5, 0.5], ["Ru", "4i", 0.4041, 0, 0.2301], ["O", "4i", 0.1944, 0, 0.1229], ["O", "4i", 0.3969, 0, 0.6305], ["O", "8j", 0.0536, 0.2588, 0.88], ["O", "8j", 0.1218, 0.2772, 0.6292]], "relaxed_in": "r²SCAN+U (U = 2.3 eV on Co)", "starting_structure": "a guess, made by putting other elements into another crystal's structure, and relaxing or resizing it with learned potentials"}, "values": {"has_imaginary_modes": false, "highest_frequency_cm-1": 714, "optical_frequencies_at_gamma_cm-1": [73, 82, 84, 86, 87, 94, 99, 108, 111, 118, 135, 136, 137, 138, 141, 156, 161, 197, 211, 215, 217, 228, 228, 237, 267, 285, 296, 296, 318, 320, 334, 351, 358, 364, 365, 371, 376, 406, 409, 442, 444, 450, 451, 497, 497, 500, 538, 552, 553, 558, 568, 595, 598, 603, 640, 673, 711], "frequencies_at_zone_boundary_cm-1": {"q = (0, 0, 1/2)": [40, 43, 52, 54, 76, 84, 89, 92, 101, 106, 107, 115, 133, 134, 134, 140, 143, 144, 151, 152, 171, 177, 201, 227, 245, 247, 272, 273, 277, 287, 296, 318, 323, 341, 360, 360, 368, 370, 379, 392, 406, 409, 440, 443, 450, 450, 497, 500, 540, 550, 555, 560, 560, 578, 596, 598, 630, 640, 689, 710], "q = (1/2, 1/2, 0)": [68, 72, 72, 84, 87, 87, 96, 97, 102, 106, 110, 116, 132, 136, 146, 151, 161, 169, 170, 186, 197, 206, 208, 236, 244, 249, 268, 276, 287, 298, 302, 319, 331, 335, 341, 349, 369, 375, 380, 401, 402, 431, 444, 446, 453, 454, 481, 495, 536, 544, 546, 555, 565, 575, 595, 601, 611, 656, 687, 700], "q = (1, 0, 1/2)": [68, 74, 76, 81, 85, 87, 97, 97, 98, 102, 105, 122, 135, 136, 145, 155, 158, 175, 180, 196, 206, 206, 219, 234, 243, 248, 270, 278, 279, 288, 301, 326, 332, 332, 338, 347, 372, 375, 385, 404, 406, 432, 439, 440, 462, 468, 469, 494, 539, 542, 551, 558, 568, 572, 595, 597, 615, 629, 691, 708], "q = (1, 0, 0)": [69, 72, 81, 82, 86, 87, 92, 94, 99, 106, 111, 120, 139, 139, 146, 151, 155, 185, 189, 193, 193, 195, 208, 224, 242, 250, 281, 284, 291, 302, 313, 316, 318, 320, 334, 345, 371, 378, 399, 402, 404, 430, 440, 441, 462, 468, 481, 491, 536, 542, 552, 562, 565, 571, 592, 597, 616, 636, 677, 713], "q = (1/2, 1/2, 1/2)": [69, 70, 83, 84, 85, 89, 91, 94, 101, 105, 108, 117, 134, 140, 144, 152, 163, 174, 177, 189, 190, 197, 202, 224, 232, 260, 272, 290, 291, 307, 308, 313, 316, 321, 336, 350, 370, 380, 385, 399, 402, 432, 445, 446, 450, 460, 486, 495, 526, 539, 552, 556, 564, 578, 591, 598, 623, 668, 675, 697]}, "dispersion_cm-1": {"(ζ, 0, 0)": {"ζ = 0": [0, 0, 0, 73, 82, 86, 87, 87, 94, 99, 108, 111, 118, 136, 137, 138, 141, 150, 156, 167, 198, 211, 215, 217, 228, 228, 237, 274, 285, 296, 297, 318, 331, 351, 358, 358, 364, 365, 371, 376, 408, 409, 442, 444, 450, 451, 497, 500, 507, 538, 552, 558, 568, 572, 598, 603, 640, 654, 678, 711], "ζ = 1/2*": [55, 55, 77, 78, 78, 89, 97, 100, 101, 102, 110, 115, 116, 137, 139, 144, 156, 167, 173, 174, 186, 200, 205, 221, 239, 244, 272, 277, 287, 289, 300, 316, 324, 345, 348, 351, 366, 370, 380, 398, 407, 419, 441, 444, 455, 457, 493, 496, 519, 547, 551, 566, 568, 570, 590, 598, 623, 656, 672, 714], "ζ = 1": [69, 72, 81, 82, 86, 87, 92, 94, 99, 106, 111, 120, 139, 139, 146, 151, 155, 185, 189, 193, 193, 195, 208, 224, 242, 250, 281, 284, 291, 302, 313, 316, 318, 320, 334, 345, 371, 378, 399, 402, 404, 430, 440, 441, 462, 468, 481, 491, 536, 542, 552, 562, 565, 571, 592, 597, 616, 636, 677, 713]}, "(0, ζ, 0)": {"ζ = 0": [0, 0, 0, 73, 82, 84, 86, 87, 94, 99, 108, 111, 118, 135, 137, 138, 141, 154, 161, 167, 197, 211, 217, 228, 228, 237, 246, 267, 286, 296, 300, 320, 334, 348, 351, 358, 364, 365, 371, 376, 406, 411, 442, 444, 450, 451, 497, 497, 500, 538, 553, 558, 568, 569, 595, 603, 640, 670, 673, 711], "ζ = 1/2*": [62, 70, 71, 77, 89, 94, 98, 100, 103, 104, 109, 113, 122, 146, 155, 156, 166, 169, 172, 180, 197, 202, 213, 223, 235, 258, 265, 284, 291, 305, 305, 317, 317, 331, 349, 350, 367, 378, 384, 389, 411, 426, 445, 446, 452, 453, 474, 508, 515, 532, 554, 556, 579, 582, 589, 601, 609, 672, 673, 701], "ζ = 1": [69, 72, 81, 82, 86, 87, 92, 94, 99, 106, 111, 120, 139, 139, 146, 151, 155, 185, 189, 193, 193, 195, 208, 224, 242, 250, 281, 284, 291, 302, 313, 316, 318, 320, 334, 345, 371, 378, 399, 402, 404, 430, 440, 441, 462, 468, 481, 491, 536, 542, 552, 562, 565, 571, 592, 597, 616, 636, 677, 713]}, "(0, 0, ζ)": {"ζ = 0": [0, 0, 0, 73, 82, 86, 87, 94, 96, 99, 111, 116, 118, 135, 136, 137, 138, 141, 156, 161, 211, 213, 215, 217, 228, 228, 237, 267, 285, 296, 296, 318, 322, 351, 358, 361, 365, 371, 376, 389, 407, 409, 442, 444, 450, 451, 497, 500, 538, 552, 553, 558, 561, 568, 596, 598, 624, 640, 689, 711], "ζ = 1/4*": [21, 23, 52, 68, 68, 85, 89, 95, 96, 104, 109, 116, 123, 133, 134, 140, 141, 147, 151, 152, 188, 202, 205, 223, 235, 236, 257, 273, 284, 292, 295, 318, 322, 347, 359, 360, 367, 370, 378, 391, 406, 409, 441, 443, 450, 451, 497, 500, 539, 551, 554, 559, 560, 574, 596, 598, 626, 640, 689, 711], "ζ = 1/2": [40, 43, 52, 54, 76, 84, 89, 92, 101, 106, 107, 115, 133, 134, 134, 140, 143, 144, 151, 152, 171, 177, 201, 227, 245, 247, 272, 273, 277, 287, 296, 318, 323, 341, 360, 360, 368, 370, 379, 392, 406, 409, 440, 443, 450, 450, 497, 500, 540, 550, 555, 560, 560, 578, 596, 598, 630, 640, 689, 710]}}, "density_of_states": {"bin_width_cm-1": 40, "percent_of_modes": [0, 6, 14, 8, 7, 6, 5, 8, 6, 7, 4, 7, 3, 5, 7, 2, 2, 2]}, "mean_frequency_cm-1": 317, "mean_frequency_by_element_cm-1": {"Ba": 100, "Co": 278, "Ru": 265, "O": 405}, "debye_temperature_of_the_mean_frequency_K": 608, "widest_gap_cm-1": 0, "zero_point_energy_meV_per_atom": 59.0, "vibrational_free_energy_meV_per_atom": {"50 K": 59, "100 K": 57, "200 K": 45, "298 K": 26, "600 K": -71, "1000 K": -255}, "vibrational_entropy_J_per_K_mol_atoms": {"50 K": 1.9, "100 K": 6.4, "200 K": 15.2, "298 K": 22.5, "600 K": 37.9, "1000 K": 50.1}, "isochoric_heat_capacity_J_per_K_mol_atoms": {"50 K": 4.0, "100 K": 9.2, "200 K": 16.3, "298 K": 20.0, "600 K": 23.4, "1000 K": 24.4}, "isochoric_specific_heat_at_298_K_J_per_g_K": 0.376, "mean_on_site_force_constant_N_per_m": {"Ba": 92, "Co": 341, "Ru": 557, "O": 178}, "rms_displacement_along_one_axis_at_298_K_Å": {"Ba": 0.084, "Co": 0.065, "Ru": 0.058, "O": 0.084}, "rms_displacement_along_one_axis_at_0_K_Å": {"Ba": 0.037, "Co": 0.037, "Ru": 0.03, "O": 0.057}, "rms_displacement_by_axis_at_298_K_Å": {"Ba": {"a": 0.078, "b": 0.08, "c": 0.091}, "Co": {"a": 0.063, "b": 0.068, "c": 0.066}, "Ru": {"a": 0.058, "b": 0.059, "c": 0.058}, "O": {"a": 0.083, "b": 0.085, "c": 0.085}}}, "ground_state": {"method": "r²SCAN+U", "program": "dft", "energy_above_hull_meV_per_atom": 0, "magnetic_order": "antiferromagnetic", "kind_of_order_is_decided_in_this_method": false}, "notes_on_the_results": {"notes": ["The optical frequencies at Γ are without the shift of the longitudinal modes, which takes none above the highest.", "The zone's boundary is listed only where a wave doubles the cell. The softest mode there has 48% of its kinetic energy on Ba, 21% on Ru, 21% on O and 10% on Co, and moves the atoms mostly along b.", "The spectrum has no gap wider than 6 cm⁻¹.", "The forces are those of its calculated antiferromagnetic order at 0 K.", "Its d or f orbitals are ordered, and how its modes split depends on which of their states the search found.", "The remaining notes are on the crystal's structure and ground state.", "The crystal's relaxation began in space group R-3m with 20 atoms in the primitive cell, and didn't keep that symmetry.", "The magnetic order is undecided, since the states that were compared may fill their orbitals differently.", "Against the structure on which the magnetic orders were first compared, the lowest one's relaxation strains the crystal by up to 2.3% and shifts atoms by up to 0.18 Å.", "The crystal has moments on Ru, which has no U, and in our tests on such compounds the gap in r²SCAN+U was typically a third of HSE06's.", "The ground state leaves out spin–orbit coupling, which is strong on Ru, and can change or remove the moments, and with them the order and any gap."]}, "run_times": {"this_property": ["r²SCAN+U single point, 163 runs (spin-polarised): from 71 s (40 atoms, 120 k-points) to 6.6 min (80 atoms, 60 k-points) on 16 vCPUs, summing to 11 h.", "PBEsol+U single point, 2 runs (40 atoms, 16 k-points, spin-polarised): 34 to 37 s each on 4 vCPUs (AMD EPYC).", "PBEsol+U single point, 2 runs (40 atoms, spin-polarised): 34 s (96 k-points) and 49 s (80 k-points) on 16 vCPUs (AMD EPYC).", "PBEsol+U search for the lowest filling of the orbitals (40 atoms, 9 k-points, spin-polarised, light settings): 67 s on 4 vCPUs (AMD EPYC).", "PBEsol+U relaxation (40 atoms, 36 k-points, spin-polarised, 7 steps): 33 s on 16 vCPUs (AMD EPYC).", "PBEsol+U single point with band energies, 2 runs (40 atoms, 80 k-points, spin-polarised): 57 s (bands at 40 k-points) and 89 s (bands at 109 k-points) on 16 vCPUs (AMD EPYC).", "PBEsol+U DFPT permittivity and Born charges with their ground state (40 atoms, 80 k-points, further k-points of its own for the field's response, spin-polarised): 3.1 min on 16 vCPUs (AMD EPYC).", "phonopy, phonon spectrum and thermal properties from given force constants (20 atoms): 9 s on 4 vCPUs (AMD EPYC).", "phonopy, phonon density of states from given force constants (20 atoms): 5 s on 4 vCPUs (AMD EPYC).", "phonopy, phonon dispersion from given force constants (20 atoms): 1 s on 4 vCPUs (AMD EPYC).", "Together these used 174 vCPU-hours."]}}